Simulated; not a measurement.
{"formula": "CdF2", "space_group": "Fm-3m", "property": "sound speeds, the Debye temperature, and rough estimates of the thermal conductivity", "method": {"name": "Christoffel's equation for sound, starting from the crystal as relaxed in RPBE", "program": "dft", "run_in": "RPBE", "by_quantity": ["Debye temperature, longitudinal speed of sound, transverse speed of sound: RPBE, from the elastic constants"], "in_general": "The elastic constants, from strained cells in the ground state's own method, give the speeds and the Debye temperature. Cahill's model gives the conductivity of a glass, and Slack's formula a rough one for the crystal, with no scattering calculated and the anharmonicity guessed from Poisson's ratio. In our test on 51 measured crystals, with r²SCAN's elastic constants, Slack's was typically off by a factor of 2.6, either way. The ground state's own program gives the stresses. Our own scripts fit the elastic constants to them, and apply the published formulas."}, "values": {"longitudinal_sound_speed_of_a_polycrystal_in_km/s": 4.3, "shear_sound_speed_of_a_polycrystal_in_km/s": 1.9, "Debye_mean_of_the_sound_speeds_in_km/s": 2.02, "highest_sound_speed_in_any_direction_in_km/s": 5.03, "lowest_sound_speed_in_any_direction_in_km/s": 1.35, "acoustic_impedance_of_a_polycrystal_in_MRayl": 24.8, "Debye_temperature_from_the_elastic_constants_in_K": 247, "least_lattice_thermal_conductivity_at_300_K_by_Cahill's_model_in_W/(m_K)": 0.71, "lattice_thermal_conductivity_at_300_K_by_Slack's_formula_in_W/(m_K)": 1.5}, "structure": {"cell": {"a": 5.574}, "sites": [["Cd", "4a", 0, 0, 0], ["F", "8c", 0.25, 0.25, 0.25]], "relaxed_in": "RPBE", "starting_structure": "a measured one from the Crystallography Open Database"}, "notes_on_the_results": {"notes": ["Sound, from the elastic constants by the DFT code's RPBE: in a polycrystal 4.30 km/s lengthwise and 1.90 in shear, from a bulk modulus of 78.9 GPa, a shear modulus of 20.9 GPa and a density of 5.77 g/cm³. Its acoustic impedance is 24.8 MRayl.", "The three waves' speeds in km/s are 5.03, 1.35 and 1.35 along a. Over all directions they range from 1.35 to 5.03.", "Debye temperature: 247 K, from a mean speed of 2.02 km/s, which is over the single crystal's directions and weights the slowest waves most.", "Cahill's model gives 0.71 W/(m K) at 300 K for the conductivity that its lattice would have as a glass, which is roughly the least that it could have.", "Slack's formula gives 1.5 W/(m K) at 300 K, for 3 atoms in the primitive cell and a Grüneisen parameter of 2.39, which is only guessed from Poisson's ratio, 0.38. No scattering of phonons was calculated."]}, "run_times": {"this_calculation": ["RPBE relaxation in a fixed cell for the elastic constants, 2 runs (3 atoms, 432 k-points, 2 steps): 2 s each on 4 vCPUs (Intel Xeon)."]}}